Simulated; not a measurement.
{"formula": "Zr2N", "space_group": "P-3m1", "property": "electric field gradients and quadrupole couplings", "method": {"name": "r²SCAN", "program": "dft", "known_error": "In our tests on 74 crystals, none a known magnet or with a U, 83 quadrupole couplings lay typically 10% from the measured ones, but small ones can be far off, and in four salts with nearly degenerate d orbitals Fe's Mössbauer splittings were mostly 1.6 to 3 times too large."}, "notes": ["The gradients are for atoms at rest. Vzz is the tensor's principal value of largest size. A coupling is the size of eQVzz/h, for the isotope's tabulated quadrupole moment Q (Stone, IAEA, INDC(NDS)-0833, 2021).", "The gradients are those of the magnetic state, whose order, uneven filling of the orbitals or slight distortion can give a site a gradient or an asymmetry that the structure's symmetry forbids. Where it makes a site's atoms differ, the largest is given. An NQR line leaves out the hyperfine field of that order, which would split it."], "caution": "Some of these results are doubtful; see the notes after them.", "structure": {"cell": {"a": 3.28, "c": 5.266}, "sites": [["Zr", "2d", "1/3", "2/3", 0.2412], ["N", "1a", 0, 0, 0]], "relaxed_in": "r²SCAN", "starting_structure": "a calculated one from the Alexandria database"}, "values": {"sites": {"Zr": {"Vzz_1e21_V_per_m2": -0.42, "asymmetry": 0.0, "isotope": "91Zr", "quadrupole_coupling_size_MHz": 1.77, "highest_NQR_line_MHz": 0.532}, "N": {"Vzz_1e21_V_per_m2": -0.3, "asymmetry": 0.0, "Vzz_axis": "along c", "isotope": "14N", "quadrupole_coupling_size_MHz": 0.148, "highest_NQR_line_MHz": 0.111}}}, "ground_state": {"method": "r²SCAN", "program": "dft", "energy_above_hull_meV_per_atom": 38, "magnetic_order": "ferromagnetic", "kind_of_order_is_decided_in_this_method": false}, "notes_on_the_results": {"notes": ["By Löwdin's projections, N's p orbital along the axis of Vzz holds 1.40 electrons, and the two across it 1.40 each on average. These counts move charge from anions to cations, so they compare only between sites with like neighbours, and to about 0.03 electron. In our tests an imbalance of under 0.2 electron followed the gradient poorly.", "At Zr, a coarser mesh of k-points may change the gradient by up to a quarter, or by 0.04 × 10²¹ V/m² where it is small.", "The remaining notes are on the crystal's structure and ground state.", "The crystal lies 38 meV per atom above another structure of this formula, one from the Materials Project in space group P4_2/mnm.", "The magnetic order is undecided, since a rougher run with opposed spins, which are slight within the atomic spheres, ended near or below parallel spins and wasn't followed up. DFT often gives a metal weak moments that the real one lacks, so this one's may not be real."]}, "run_times": {"this_property": ["r²SCAN single point with electric field gradients, 2 runs (3 atoms, spin-polarised): 25 s (10,000 k-points) and 49 s (24,276 k-points) on 16 vCPUs (AMD EPYC).", "r²SCAN single point (3 atoms, 5,200 k-points, spin-polarised): 79 s on 4 vCPUs (AMD EPYC).", "Together these used 25 vCPU-minutes."]}}